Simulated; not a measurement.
{"formula": "K4Ac3NpTe8", "space_group": "R-3m", "property": "magnetic ground state among collinear orders", "method": {"name": "r²SCAN+rVV10", "program": "dft", "known_error": "On compounds of Ce, Yb and the actinides in our tests, it told rightly whether a magnet has a net moment or is an antiferromagnet in 29 of 41, and gave moments to 30 of 43 that have no magnetic order."}, "notes": ["The moments are spins alone, and a site's is that within a sphere whose radius is about 0.4 of its atom's shortest bond.", "The values with spin–orbit coupling rest on a further run, with no atom moved and the spins started along c. All the others leave it out. A small change in an actinide's spin doesn't show that the coupling matters little.", "A partly filled 5f shell has several states in r²SCAN, and a calculation can end in one that is up to 0.1 eV per atom above the lowest, with another gap and another ranking of the magnetic orders.", "The moments on neptunium are the spins alone, without the orbital moment, which opposes the spin and is usually as large or larger. The real moments on neptunium, and their order, may be quite different, or they may vanish.", "With moments on an open 5f shell, the gap in r²SCAN+rVV10 was typically one to two thirds of HSE06's in our tests, both without spin–orbit coupling, which may narrow them.", "With spin–orbit coupling a gap in r²SCAN+rVV10 is usually too narrow, so it needn't be nearer the real one than the gap without."], "caution": "Some of these results are doubtful; see the notes after them.", "structure": {"cell": {"a": 9.535, "c": 24.257}, "sites": [["K", "3a", 0, 0, 0], ["K", "9e", 0.5, 0, 0], ["Ac", "9d", 0.5, 0, 0.5], ["Np", "3b", 0, 0, 0.5], ["Te", "6c", 0, 0, 0.2434], ["Te", "18h", 0.1614, 0.8386, 0.5743]], "relaxed_in": "r²SCAN+rVV10", "starting_structure": "a calculated one from the Alexandria database"}, "values": {"magnetic_order": "ferromagnetic", "kind_of_order_is_decided_in_this_method": false, "net_moment_μB_per_formula_unit": 4.0, "magnetisation_T": 0.073, "site_moments_μB": {"Np": 3.87}, "with_spin_orbit": {"sizes_of_spin_moments_μB": {"Np": 3.73}, "net_spin_moment_μB_per_formula_unit": 3.89}, "without_it_on_the_same_k_points": {"sizes_of_spin_moments_μB": {"Np": 3.87}, "net_spin_moment_μB_per_formula_unit": 4.0}, "list_of_orders": null}, "ground_state": {"method": "r²SCAN+rVV10", "program": "dft", "energy_above_hull_meV_per_atom": null}, "notes_on_the_results": {"notes": ["The magnetic order is undecided, since the lowest states are too close to rank with confidence. One of them has opposed spins and no net moment, and the values are for another.", "This is the lowest state found from five collinear starts. With the full k-points, and relaxed only where that promised a gain, the best other state lies within 0.1 meV per Np of it. The gap depends on the order: in r²SCAN+rVV10 and on the same k-points, another state, with opposed spins and no net moment, has a gap that is 0.09 eV wider.", "The runs that ranked the magnetic orders may have filled the f orbitals differently, so the energies of the first, rougher runs aren't listed.", "A run with spin–orbit coupling can settle in several states, so it was started both afresh and from the saved density of a run without the coupling. The start from the density gives the values with the coupling, since it ended 336 meV per Np atom below the fresh start, which had a gap of 0.27 eV. These starts can't rule out a still lower state. Each run that read the density was on the DFT code, and its time includes a repeat of the run that saved it."]}}